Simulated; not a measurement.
{"formula": "Ca2CuO3", "space_group": "Immm", "property": "electronic permittivity and Born charges", "method": {"name": "HSE06 perturbation theory, with the ions held, on the structure from r²SCAN, in its magnetic order and averaged over that order's domains", "program": "dft", "known_error": "In our tests of HSE06 on 15 magnetic insulators, beside four in which it gave no value or didn't finish, the electronic permittivity was typically 6% from the measured one, and no crystal's mean error was much over 10%, except in two compounds of Eu, whose values were 20 and 51% too high."}, "notes": ["The indices and the reflectance, at normal incidence, hold well below the gap and above the vibrations, and the polarisability is by Clausius and Mossotti's relation. A single permittivity is a mean over directions, and the single index and the reflectance follow from the mean electronic permittivity. The principal indices are listed lowest first, and the birefringence is their spread.", "Tensors have x along a and y in the plane of a and b, and a Born tensor is that of the atom at its site's listed position, with a row for each direction of the field. An element's sites are numbered in the structure's order.", "The structure's stability wasn't tested in HSE06.", "The remaining notes are on the crystal's structure and ground state.", "r²SCAN can choose the wrong magnetic order, or give one to a crystal that really has none."], "caution": "Some of these results are doubtful; see the notes after them.", "structure": {"cell": {"a": 3.248, "b": 3.774, "c": 12.141}, "sites": [["Ca", "4i", 0, 0, 0.3504], ["Cu", "2a", 0, 0, 0], ["O", "2d", 0.5, 0, 0.5], ["O", "4i", 0, 0, 0.1604]], "relaxed_in": "r²SCAN", "starting_structure": "a measured one from the Crystallography Open Database"}, "values": {"electronic_permittivity": 4.16, "refractive_index": 2.04, "principal_refractive_indices": [1.879, 2.05, 2.18], "birefringence": 0.3, "reflectance_below_the_gap": 0.117, "electronic_polarisability_Å3_per_formula_unit": 9.12, "electronic_permittivity_tensor": [[3.53, 0, 0], [0, 4.75, 0], [0, 0, 4.2]], "born_charges_e": [{"site": "Ca", "mean": 2.39, "tensor": [[2.41, 0, 0], [0, 2.28, 0], [0, 0, 2.47]]}, {"site": "Cu", "mean": 1.6, "tensor": [[0.38, 0, 0], [0, 2.4, 0], [0, 0, 2.01]]}, {"site": "O1", "mean": -2.02, "tensor": [[-1.54, 0, 0], [0, -2.96, 0], [0, 0, -1.57]]}, {"site": "O2", "mean": -2.18, "tensor": [[-1.83, 0, 0], [0, -2.0, 0], [0, 0, -2.7]]}]}, "ground_state": {"method": "r²SCAN", "program": "dft", "energy_above_hull_meV_per_atom": 0, "magnetic_order": "antiferromagnetic"}, "notes_on_the_results": {"notes": ["Where the gap without exact exchange is narrow or closed, as it is here, HSE06's electronic permittivity can be far off.", "The remaining notes are on the crystal's structure and ground state.", "Without a U, the gap in r²SCAN of a compound with moments on an open d shell can be several times too narrow."]}, "run_times": {"this_property": ["HSE06 single point (12 atoms, 60 k-points, spin-polarised): 67 s on 16 vCPUs (AMD EPYC).", "HSE06 DFPT permittivity and Born charges with their ground state (12 atoms, 60 k-points, spin-polarised): 17 min on 16 vCPUs (AMD EPYC).", "Together these used 4.8 vCPU-hours."]}}